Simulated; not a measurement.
{"formula": "ScRhIn", "space_group": "Pnma", "property": "plasma frequency and Fermi velocity", "method": {"name": "r²SCAN", "program": "The DFT code and BoltzTraP2 26.3.1", "known_error": "In our tests on 28 metals, its plasma frequencies missed the measured ones by 13% in the median and were mostly too high, most of all in the magnets Fe and FeSn, at 1.7 and 2.6 times the measured."}, "notes": ["BoltzTraP2 interpolated the bands from 396 irreducible k-points. The sums over the Fermi surface are at 300 K, without spin–orbit coupling. The plasma frequency is Drude's, unscreened. All electrons are taken to have one mean free path λ, which isn't calculated. Correlations that make electrons heavier are left out."], "structure": {"cell": {"a": 6.61, "b": 3.908, "c": 8.902}, "sites": [["Sc", "4c", 0.0266, 0.25, 0.1801], ["Rh", "4c", 0.2526, 0.25, 0.8424], ["In", "4c", 0.1575, 0.25, 0.5509]], "relaxed_in": "r²SCAN", "starting_structure": "a calculated one from the Alexandria database"}, "values": {"plasma_frequency_eV": 3.41, "rms_fermi_velocity_1e5_m_per_s": 4.84, "resistivity_times_mean_free_path_1e-16_ohm_m2": 21.3, "lowest_plasma_frequency_eV": 2.34, "highest_plasma_frequency_eV": 4.63, "resistivity_times_mean_free_path_along_best_axis_1e-16_ohm_m2": 12.3, "resistivity_times_mean_free_path_along_worst_axis_1e-16_ohm_m2": 41.6}, "ground_state": {"method": "r²SCAN", "program": "dft", "energy_above_hull_meV_per_atom": 71, "magnetic_order": "none"}, "notes_on_the_results": {"notes": ["The plasma frequency is 4.63 eV along b, 2.83 along a and 2.34 along c, with a root mean square of 3.41. On their own k-mesh, these sums have 0.36 states per eV and atom at the Fermi level.", "The resistivity times λ is 12.3 × 10⁻¹⁶ Ω m² along b, 27.9 along a and 41.6 along c, with a harmonic mean of 21.3."]}, "run_times": {"this_property": ["r²SCAN single point with band energies, 5 runs (12 atoms, 200 k-points): from 12 s (bands at 69 k-points) to 30 s (bands at 396 k-points) on 16 vCPUs (Intel Xeon), summing to 1.8 min.", "BoltzTraP2, band interpolation and Boltzmann transport, 3 runs (12 atoms, 10 bands): from 3 s (69 irreducible k-points) to 5 s (396 irreducible k-points) on 4 vCPUs (AMD EPYC), summing to 12 s.", "Together these used 29 vCPU-minutes."]}}